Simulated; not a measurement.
{"formula": "Tl2MnUTe4", "space_group": "P2/m", "property": "plasma frequency and Fermi velocity", "method": {"name": "r²SCAN+rVV10", "program": "The DFT code and BoltzTraP2 26.3.1", "known_error": "In our tests on 28 metals, its plasma frequencies missed the measured ones by 13% in the median and were mostly too high, most of all in the magnets Fe and FeSn, at 1.7 and 2.6 times the measured."}, "notes": ["BoltzTraP2 interpolated the bands from 588 irreducible k-points. The sums over the Fermi surface are at 300 K, without spin–orbit coupling. The plasma frequency is Drude's, unscreened. All electrons are taken to have one mean free path λ, which isn't calculated. Correlations that make electrons heavier are left out.", "In reality an actinide's 5f bands are much changed by spin–orbit coupling and by correlation, which are left out, so these figures are only a rough guide wherever those bands reach the Fermi level.", "These are the figures of the magnetic order that is given, and can change much with that order.", "The remaining notes are on the crystal's structure and ground state.", "A partly filled 5f shell has several states in r²SCAN, and a calculation can end in one that is up to 0.1 eV per atom above the lowest, with another gap and another ranking of the magnetic orders. In our tests, r²SCAN's volumes for metals with moments on uranium ran from 4% too small to 7% too large.", "DFT can miss strong correlation in the 5f bands of uranium, so the real states at the Fermi level may be quite different.", "r²SCAN+rVV10 can give a metal moments that are too large, or that the real one lacks, and can choose the wrong order."], "caution": "Some of these results are doubtful; see the notes after them.", "values": {"plasma_frequency_eV": 1.35, "rms_fermi_velocity_1e5_m_per_s": 3.16, "resistivity_times_mean_free_path_1e-16_ohm_m2": 96.7, "lowest_plasma_frequency_eV": 0.29, "highest_plasma_frequency_eV": 1.95, "resistivity_times_mean_free_path_along_best_axis_1e-16_ohm_m2": 59.0, "resistivity_times_mean_free_path_along_worst_axis_1e-16_ohm_m2": null, "spin_polarisation_of_current_percent": 100}, "structure": {"cell": {"a": 7.405, "b": 4.341, "c": 8.463, "beta": 107.24}, "sites": [["Tl", "1a", 0, 0, 0], ["Tl", "1e", 0.5, 0.5, 0], ["Mn", "1f", 0, 0.5, 0.5], ["U", "1g", 0.5, 0, 0.5], ["Te", "2m", 0.2234, 0, 0.7025], ["Te", "2n", 0.2547, 0.5, 0.2843]], "relaxed_in": "r²SCAN+rVV10", "starting_structure": "a calculated one from the Alexandria database"}, "ground_state": {"method": "r²SCAN+rVV10", "program": "dft", "energy_above_hull_meV_per_atom": 27, "magnetic_order": "ferromagnetic", "kind_of_order_is_decided_in_this_method": false}, "notes_on_the_results": {"notes": ["The plasma frequency is 1.95 eV along b, 1.27 along [10−1] and 0.29 at 8° from [101], with a root mean square of 1.35.", "The resistivity times λ is 59.0 × 10⁻¹⁶ Ω m² along b, 73.1 along [10−1] and 2600 at 8° from [101], with a harmonic mean of 96.7. A product of over 999 isn't given as a value, since it is only rough, and the k-mesh's noise can make it far too low.", "The mean plasma frequency is 1.35 eV for the majority spin and 0.02 eV for the minority spin, which add in squares. In these sums the two spins have 0.23 and 0.00 states per eV and atom. With one relaxation time, the current's spin polarisation is 100%, in favour of the majority spin.", "In this method it has few carriers, whose number rests on a slight overlap of the bands, so these figures are only rough.", "The remaining notes are on the crystal's structure and ground state.", "The ground state's moments on uranium are the spins alone, without the orbital moments that spin–orbit coupling brings. The real moments on uranium, and their order, may be quite different, and in many such metals they vanish.", "The magnetic order is undecided, since the lowest states are too close to rank with confidence."]}, "run_times": {"this_property": ["r²SCAN+rVV10 single point with band energies, 5 runs (8 atoms, 400 k-points, spin-polarised): from 52 s (bands at 84 k-points) to 3.3 min (bands at 320 k-points) on 16 vCPUs (Intel Xeon), summing to 8.0 min.", "BoltzTraP2, band interpolation and Boltzmann transport, 3 runs (8 atoms, 5 bands): from 2 s (84 irreducible k-points) to 4 s (588 irreducible k-points) on 4 vCPUs (Intel Xeon), summing to 9 s.", "Together these used 2.1 vCPU-hours."]}}